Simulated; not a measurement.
{"formula": "KTlMgBr6", "space_group": "P-31c", "property": "electric field gradients and quadrupole couplings", "method": {"name": "r²SCAN+rVV10", "program": "dft", "known_error": "In our tests on 74 crystals, 83 quadrupole couplings of various elements lay typically 10% from the measured ones, and within 25% four times in five, though small ones can be far off."}, "notes": ["The gradients are for atoms at rest. Vzz is the tensor's principal value of largest size. A coupling is the size of eQVzz/h, for the isotope's tabulated quadrupole moment Q (Stone, IAEA, INDC(NDS)-0833, 2021).", "Spin–orbit coupling is left out, which can move the gradients at and beside Tl. In our tests it moved some heavy elements' by next to nothing, and Bi's in Bi₂Se₃ by over half.", "We haven't compared a gradient at Tl with measurement, so the known error doesn't cover it.", "The remaining notes are on the crystal's structure and ground state.", "The gap of a halide in r²SCAN+rVV10 is typically 25 to 35% too narrow, by our tests.", "With spin–orbit coupling a gap in r²SCAN+rVV10 is usually too narrow, so it needn't be nearer the real one than the gap without."], "values": {"sites": {"K": {"Vzz_1e21_V_per_m2": -0.54, "asymmetry": 0.0, "isotope": "39K", "quadrupole_coupling_size_MHz": 0.783, "highest_NQR_line_MHz": 0.392}, "Tl": {"Vzz_1e21_V_per_m2": 0.26, "asymmetry": 0.0}, "Mg": {"Vzz_1e21_V_per_m2": -0.063, "asymmetry": 0.0, "isotope": "25Mg", "quadrupole_coupling_size_MHz": 0.303, "highest_NQR_line_MHz": 0.091}, "Br": {"Vzz_1e21_V_per_m2": 24.3, "asymmetry": 0.74, "Vzz_axis": "towards a neighbouring Tl", "isotope": "79Br", "quadrupole_coupling_size_MHz": 181, "highest_NQR_line_MHz": 98.6}}}, "structure": {"cell": {"a": 6.994, "c": 13.977}, "sites": [["K", "2b", 0, 0, 0], ["Tl", "2c", "1/3", "2/3", 0.25], ["Mg", "2d", "2/3", "1/3", 0.25], ["Br", "12i", 0.01, 0.3747, 0.6374]], "relaxed_in": "r²SCAN+rVV10", "starting_structure": "a calculated one from the Alexandria database"}, "ground_state": {"method": "r²SCAN+rVV10", "program": "dft", "energy_above_hull_meV_per_atom": 23, "magnetic_order": "none"}, "notes_on_the_results": {"notes": ["By Löwdin's projections, Br's p orbital along the axis of Vzz holds 1.67 electrons, and the two across it 1.92 each on average. These counts move charge from anions to cations, so they compare only between sites with like neighbours, and to about 0.03 electron. In our tests such counts followed large changes of a gradient, but not always those of about 10%."]}, "run_times": {"this_property": ["r²SCAN+rVV10 single point with electric field gradients (18 atoms, 75 k-points): 6 s on 16 vCPUs (AMD EPYC).", "r²SCAN+rVV10 single point (18 atoms, 75 k-points): 17 s on 16 vCPUs (Intel Xeon).", "Together these used 6.1 vCPU-minutes."]}}